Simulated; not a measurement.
{"material": "amorphous SiO₂/largely crystalline HfO₂ with an oxide layer of 50% Ag and 50% Y, at 10.9×10¹⁴ cations/cm²", "family": "thinner and thicker dipole layers between amorphous silica and largely crystalline hafnia", "design": {"dopant": "Ag", "codopant": "Y", "share": 50, "cations": 12}, "added_cations_1e14_per_cm2": {"Ag": 5.44, "Y": 5.44}, "method": "Learned potentials made this structure. NEP89 quenched the two films, and PET-MAD relaxed them, and then, with every mass set to 25 u, melted the middle of the stack at 5000 K, held it at 3200 K for 4.5 ps, cooled it to 1400 K in 9 ps and then to 100 K, and relaxed it. r²SCAN at 500 eV (PAW, Γ point, dipole correction) then relaxed it for up to 12 steps, towards 0.12 eV/Å. Atoms tagged 0 stayed where the potentials put them, and those tagged 2 moved as one body. The undoped stacks' and crystalline oxides' values were calculated beforehand in the DFT code, with the same PAW files. A threshold shift is the vacuum step of a blank, which is the same stack with a layer of HfO₂, less this stack's. The blank's layer has as many cations as this one. What HSE06 adds to the blank is taken from a blank with eight. No cell was tested for whether bonds still join the silica to the hafnia.", "check_against_measurements": "At this dose the method failed its check. With La, Al and Y, mean shifts from the blank were 0.37 V off, where predicting no shift gives 0.29, though the three came out in the measured order. From the stack with no layer, which wasn't the check's zero, they were 0.20 V off. The measured values were interpolated or scaled from other doses, and the other elements and quantities are unchecked at this one. No measured shift was compared for Ag. Measured with Y alone, in other stacks: −0.14 V for 0.1 nm of its oxide, and −0.22 V for 0.7 nm (Zheng et al., IEEE Transactions on Electron Devices, 2022).", "limits": "There is no silicon channel, gate metal or fixed charge, and the layer was put at the interface by hand. The potentials have no explicit long-range electrostatics. PET-MAD's energies favour large dipoles more than r²SCAN's do, so it probably exaggerates differences between layers. The slab's free faces can set its gap. The melt's height is fixed by an assumed volume for each oxide, which the added thickness mostly repeats.", "note": "This is one small glass. Its step scatters from glass to glass by 0.6 to 1.2 V, depending on the layer, so only the mean of many is a prediction. A state's shares are as the DFT code divides it among the atoms, and another division would give other shares.", "zero_of_the_shifts": "The blank only adds HfO₂ to HfO₂, which should shift nothing, yet its vacuum step lies 0.41 ± 0.05 V from that of the stack with no layer, for an unknown cause. So the zero of these shifts is unsure by about that much, and those from the blank were mostly more negative than the measured ones.", "threshold_shift_of_all_cells_V": {"mean": -1.019, "standard_error": 0.088, "cells": 117, "mean_from_the_stack_with_no_layer": -0.579}, "r2SCAN": {"vacuum_step_hafnia_less_silica_eV": 0.568, "slab_gap_eV": 1.427, "highest_filled_state_shares": {"O": 0.43, "Si": 0.0, "Hf": 0.03, "Y": 0.0, "Ag": 0.53}, "lowest_empty_state_shares": {"O": 0.44, "Si": 0.07, "Hf": 0.01, "Y": 0.03, "Ag": 0.46}, "threshold_shift_V": -2.361, "largest_force_left_eV_per_angstrom": 0.272, "dopants": {"Ag": {"effective_coordination_number": 3.03, "oxygen_bond_angstrom": 2.281, "share_of_its_oxygens_on_Si": 0.53, "share_of_its_oxygens_on_Hf": 0.47}, "Y": {"effective_coordination_number": 5.02, "oxygen_bond_angstrom": 2.237, "share_of_its_oxygens_on_Si": 0.55, "share_of_its_oxygens_on_Hf": 0.41}}, "Si_O_Si_bridges": 40, "oxygens_on_one_Si": 16, "O_O_bonds": 0}, "structure_from_the_learned_potentials": {"cell_angstrom": [10.5, 10.5, 30.0], "elements": "O O O O O O Si Si Si O O O Si O Si Si Si Si O O O O O Si O O O Si O O Si O O O Si O O O Si O O Si O O O O O Si Si O Si O O O O O Si O O Si O Si O Si Si Si O O Si O O O O Hf Hf O Hf Hf O O Hf O O O Hf O O O O O O O Hf O Hf O O O O O Hf Hf O O O Hf Hf Hf O Hf O Hf O O O Hf O Hf O O O O O Hf O O O O O Hf O O Hf O Hf O O O Hf O O Hf Hf O Y O O O Ag Y O O Ag Y O O O O Y O O Ag Ag Ag Ag O Y Y", "tags": "110011000000110100011000011101011011011011000001000010111000010101010111122221121222212121222121212221222112111121121212212111122212111111112212111111111111111111111111", "positions_angstrom": [[2.115, 6.207, 10.633], [4.422, 5.12, 10.389], [2.245, 6.961, 5.937], [9.739, 0.756, 5.151], [1.914, 0.927, 11.003], [6.096, 6.564, 12.64], [4.377, 3.445, 6.719], [8.325, 4.834, 6.499], [2.793, 5.748, 6.866], [3.972, 4.904, 6.086], [1.731, 2.239, 8.789], [9.006, 8.667, 5.478], [7.011, 9.769, 14.383], [3.113, 1.247, 15.219], [6.05, 4.673, 8.727], [7.09, 7.7, 12.079], [5.438, 9.182, 6.555], [8.047, 7.608, 6.275], [8.058, 1.578, 6.921], [4.133, 2.105, 10.201], [4.21, 7.796, 10.153], [2.16, 9.079, 7.688], [0.265, 2.458, 6.727], [9.608, 6.411, 8.51], [4.755, 3.789, 8.279], [6.532, 3.581, 9.856], [0.378, 1.53, 15.503], [0.579, 10.477, 11.196], [3.973, 8.956, 5.88], [0.239, 5.283, 12.16], [6.451, 1.424, 6.799], [6.58, 1.376, 10.982], [8.696, 6.256, 15.552], [10.213, 9.863, 7.358], [9.24, 5.636, 11.601], [1.975, 3.55, 11.021], [1.187, 9.284, 5.28], [6.002, 6.378, 8.935], [8.73, 7.73, 16.129], [9.506, 5.06, 7.612], [9.388, 5.936, 10.007], [1.792, 5.0, 11.727], [5.422, 9.258, 8.198], [1.712, 4.614, 7.337], [3.032, 2.526, 6.605], [6.487, 8.022, 6.148], [5.645, 2.652, 6.087], [3.525, 6.311, 9.81], [9.346, 2.083, 6.061], [3.34, 6.514, 8.178], [2.411, 8.58, 6.152], [6.914, 4.845, 7.346], [5.61, 10.24, 15.034], [8.411, 7.38, 7.884], [0.466, 9.56, 9.795], [9.718, 0.856, 11.407], [2.483, 2.222, 10.239], [0.404, 7.352, 8.281], [8.251, 6.157, 5.562], [1.647, 2.975, 7.36], [6.047, 0.08, 5.995], [1.824, 1.412, 16.195], [5.942, 1.275, 8.332], [5.723, 2.021, 9.784], [10.173, 9.781, 5.737], [5.643, 7.955, 9.329], [8.738, 3.546, 5.577], [6.767, 8.279, 10.497], [0.667, 8.96, 8.302], [7.195, 9.46, 19.023], [0.89, 9.482, 12.422], [2.845, 5.015, 12.974], [10.201, 6.288, 20.141], [2.033, 4.522, 23.317], [9.03, 4.516, 23.323], [0.281, 0.381, 23.025], [0.287, 7.106, 24.418], [6.316, 7.442, 18.531], [5.368, 9.778, 21.091], [7.284, 5.631, 23.038], [8.942, 9.82, 18.057], [7.284, 0.382, 23.032], [5.536, 5.962, 24.849], [0.266, 3.102, 22.834], [3.783, 1.853, 24.418], [2.546, 6.91, 20.874], [2.031, 0.713, 24.835], [6.784, 1.954, 19.854], [5.53, 3.15, 24.803], [1.987, 9.523, 21.206], [2.042, 8.406, 24.781], [3.8, 8.355, 22.83], [0.278, 1.854, 24.417], [2.008, 0.12, 17.214], [3.791, 7.108, 24.418], [9.88, 8.871, 16.39], [9.037, 8.403, 24.795], [7.873, 3.497, 16.247], [2.037, 5.966, 24.841], [2.025, 3.152, 24.784], [5.537, 9.768, 23.314], [0.362, 3.42, 20.637], [9.033, 0.708, 24.843], [3.786, 0.382, 23.023], [5.541, 8.404, 24.793], [7.134, 3.769, 20.505], [5.691, 0.348, 19.313], [5.536, 4.517, 23.326], [7.804, 0.683, 14.159], [3.782, 5.253, 20.342], [2.027, 4.382, 21.138], [3.89, 3.263, 17.611], [5.528, 0.707, 24.841], [2.013, 2.746, 17.15], [5.903, 6.61, 16.881], [7.28, 1.854, 24.425], [2.938, 7.878, 15.99], [9.032, 9.767, 23.316], [3.218, 5.363, 18.278], [9.04, 5.96, 24.847], [3.791, 3.103, 22.837], [8.379, 7.553, 17.794], [3.788, 5.63, 23.033], [9.385, 5.693, 18.514], [7.969, 0.786, 17.064], [7.422, 5.323, 19.15], [4.96, 1.363, 17.531], [9.024, 3.151, 24.801], [7.279, 3.101, 22.84], [2.035, 9.772, 23.31], [4.966, 6.938, 19.991], [0.283, 5.628, 23.032], [3.795, 8.657, 20.433], [10.241, 9.208, 19.735], [0.76, 7.814, 20.811], [8.995, 4.033, 21.228], [10.245, 0.79, 18.345], [5.054, 3.778, 16.127], [2.197, 6.933, 17.566], [5.532, 4.627, 21.275], [0.281, 8.353, 22.832], [7.289, 7.108, 24.425], [1.411, 0.025, 19.271], [7.29, 8.352, 22.835], [6.754, 5.154, 15.508], [0.425, 6.233, 17.334], [7.586, 8.622, 15.372], [2.081, 8.381, 18.92], [3.2, 3.141, 14.12], [9.547, 2.384, 17.031], [6.419, 3.283, 13.649], [10.028, 3.788, 18.763], [0.244, 9.822, 14.489], [3.976, 9.84, 16.458], [1.123, 1.673, 20.381], [8.239, 4.401, 11.915], [6.956, 9.075, 12.904], [4.301, 3.441, 19.489], [5.853, 4.555, 11.996], [8.597, 7.062, 12.13], [4.854, 8.917, 18.331], [8.164, 10.129, 10.213], [2.749, 8.456, 11.992], [3.537, 1.832, 21.016], [2.886, 6.6, 14.365], [3.535, 0.154, 19.532], [8.061, 2.05, 12.468], [6.405, 1.894, 15.767]]}, "structure_after_r2SCAN": {"cell_angstrom": [10.5, 10.5, 30.0], "elements": "O O O O O O Si Si Si O O O Si O Si Si Si Si O O O O O Si O O O Si O O Si O O O Si O O O Si O O Si O O O O O Si Si O Si O O O O O Si O O Si O Si O Si Si Si O O Si O O O O Hf Hf O Hf Hf O O Hf O O O Hf O O O O O O O Hf O Hf O O O O O Hf Hf O O O Hf Hf Hf O Hf O Hf O O O Hf O Hf O O O O O Hf O O O O O Hf O O Hf O Hf O O O Hf O O Hf Hf O Y O O O Ag Y O O Ag Y O O O O Y O O Ag Ag Ag Ag O Y Y", "tags": "110011000000110100011000011101011011011011000001000010111000010101010111122221121222212121222121212221222112111121121212212111122212111111112212111111111111111111111111", "positions_angstrom": [[2.058, 6.237, 10.548], [4.394, 5.148, 10.337], [2.245, 6.961, 5.937], [9.739, 0.756, 5.151], [1.926, 0.945, 10.985], [6.279, 6.779, 12.822], [4.377, 3.445, 6.719], [8.325, 4.834, 6.499], [2.793, 5.748, 6.866], [3.972, 4.904, 6.086], [1.731, 2.239, 8.789], [9.006, 8.667, 5.478], [7.164, 10.274, 14.239], [3.054, 1.534, 14.61], [6.05, 4.673, 8.727], [7.221, 7.906, 12.129], [5.438, 9.182, 6.555], [8.047, 7.608, 6.275], [8.058, 1.578, 6.921], [4.125, 2.119, 10.193], [4.197, 7.814, 10.148], [2.16, 9.079, 7.688], [0.265, 2.458, 6.727], [9.608, 6.411, 8.51], [4.755, 3.789, 8.279], [6.531, 3.576, 9.867], [0.433, 2.206, 15.006], [0.546, 10.556, 11.113], [3.973, 8.956, 5.88], [0.251, 5.356, 12.163], [6.451, 1.424, 6.799], [6.618, 1.239, 10.841], [8.749, 7.088, 14.987], [10.213, 9.863, 7.358], [9.282, 5.778, 11.6], [1.975, 3.593, 11.03], [1.187, 9.284, 5.28], [6.061, 6.385, 8.994], [8.97, 8.356, 15.904], [9.506, 5.06, 7.612], [9.427, 5.923, 9.99], [1.796, 5.074, 11.706], [5.422, 9.258, 8.198], [1.712, 4.614, 7.337], [3.032, 2.526, 6.605], [6.487, 8.022, 6.148], [5.645, 2.652, 6.087], [3.489, 6.349, 9.798], [9.346, 2.083, 6.061], [3.34, 6.514, 8.178], [2.411, 8.58, 6.152], [6.914, 4.845, 7.346], [5.714, 10.794, 14.686], [8.411, 7.38, 7.884], [0.496, 9.569, 9.766], [9.72, 0.993, 11.122], [2.48, 2.258, 10.251], [0.404, 7.352, 8.281], [8.251, 6.157, 5.562], [1.647, 2.975, 7.36], [6.047, 0.08, 5.995], [1.906, 2.022, 15.641], [5.942, 1.275, 8.332], [5.704, 2.003, 9.788], [10.173, 9.781, 5.737], [5.65, 7.972, 9.369], [8.738, 3.546, 5.577], [6.731, 8.355, 10.552], [0.667, 8.96, 8.302], [7.257, 10.181, 18.54], [0.735, 9.563, 12.352], [2.887, 5.219, 12.881], [10.264, 7.029, 19.779], [2.055, 5.335, 22.796], [9.052, 5.329, 22.802], [0.303, 1.193, 22.505], [0.308, 7.918, 23.898], [6.36, 8.233, 18.09], [5.415, 10.537, 20.586], [7.306, 6.444, 22.518], [9.003, 10.571, 17.59], [7.306, 1.195, 22.512], [5.558, 6.775, 24.329], [0.288, 3.915, 22.314], [3.804, 2.665, 23.897], [2.576, 7.679, 20.384], [2.053, 1.525, 24.315], [6.829, 2.621, 19.398], [5.552, 3.963, 24.282], [2.021, 10.302, 20.695], [2.063, 9.218, 24.261], [3.822, 9.167, 22.309], [0.299, 2.667, 23.897], [2.072, 0.828, 16.764], [3.813, 7.92, 23.897], [10.169, 9.434, 16.185], [9.059, 9.216, 24.275], [7.95, 4.187, 15.577], [2.059, 6.778, 24.321], [2.047, 3.965, 24.264], [5.558, 10.58, 22.793], [0.416, 4.136, 20.171], [9.055, 1.52, 24.322], [3.808, 1.195, 22.503], [5.563, 9.217, 24.272], [7.088, 4.445, 20.035], [5.717, 1.07, 18.797], [5.558, 5.329, 22.805], [8.01, 1.108, 13.858], [3.813, 6.022, 19.811], [2.073, 5.133, 20.599], [4.012, 4.03, 17.037], [5.55, 1.52, 24.32], [2.219, 3.429, 16.425], [5.901, 7.414, 16.442], [7.302, 2.666, 23.904], [2.9, 8.417, 15.528], [9.054, 10.579, 22.795], [3.126, 6.098, 17.776], [9.061, 6.773, 24.326], [3.812, 3.916, 22.316], [8.467, 8.111, 17.491], [3.81, 6.442, 22.512], [9.375, 6.31, 18.266], [8.032, 1.595, 16.656], [7.395, 5.907, 18.605], [4.993, 2.152, 17.007], [9.046, 3.963, 24.28], [7.3, 3.913, 22.319], [2.056, 10.584, 22.789], [4.995, 7.7, 19.492], [0.305, 6.441, 22.512], [3.826, 9.42, 19.968], [10.256, 9.983, 19.258], [0.798, 8.598, 20.33], [8.996, 4.816, 20.647], [10.308, 1.545, 17.825], [5.145, 4.526, 15.506], [2.019, 7.616, 17.117], [5.543, 5.427, 20.779], [0.302, 9.166, 22.312], [7.311, 7.92, 23.904], [1.451, 0.772, 18.775], [7.312, 9.164, 22.314], [6.842, 6.004, 15.174], [0.272, 6.828, 16.881], [7.792, 9.483, 15.509], [2.082, 9.11, 18.425], [3.863, 3.199, 13.5], [9.629, 3.153, 16.507], [6.204, 3.173, 13.084], [10.142, 4.447, 18.274], [0.152, 10.577, 14.196], [3.954, 10.38, 15.958], [1.207, 2.424, 19.878], [8.205, 4.618, 11.907], [7.202, 9.287, 12.926], [4.534, 4.294, 18.886], [5.861, 4.833, 11.919], [8.705, 7.254, 12.002], [4.912, 9.683, 17.853], [8.191, 10.17, 9.984], [2.616, 8.55, 11.983], [3.671, 2.685, 20.432], [2.968, 6.847, 14.184], [3.587, 0.907, 19.034], [8.096, 2.274, 12.094], [6.505, 2.54, 15.333]]}, "run_times": ["melt and quench of 2 cells with the learned potential PET-MAD, 64 runs (168 atoms): 2,908 to 5,626 s each on 4 vCPUs (AMD EPYC, Intel Xeon).", "r²SCAN relaxation, 120 runs (168 atoms): 112 to 866 s each on 16 vCPUs (AMD EPYC, Intel Xeon).", "HSE06 single point, 4 runs (168 atoms): 666 to 1,757 s each on 16 vCPUs (AMD EPYC, Intel Xeon)."]}